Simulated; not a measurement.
{"formula": "CaMgSi2O6", "space_group": "C2/c", "property": "orbital make-up of the electronic states", "method": {"name": "r²SCAN, with Löwdin's projections of the states", "program": "our DFT code", "known_error": "In our tests on 61 crystals, our DFT code and VASP agreed within 0.05 eV on a centre and 1 point on a share nine times in ten, but another choice of orbitals often changes a share by 10 to 60% of itself, and typically moves a centre by 0.1 eV, or by 0.3 for an early metal's d and 0.7 for a metal's p."}, "notes": ["Our DFT code projects the states on free atoms' orbitals, made orthogonal by Löwdin's method, and our own script averages over energy, so counts and shares are approximate.", "A shell's centre is the mean energy of the middle 80% of its filled states, over all its element's atoms, and its marks are the means around their 10% and 90% points. Its count includes its share of the bonds, so a formally empty shell has one too.", "What a shell has below the lowest energy that is counted, as in the 2s bands of N, O and F, is left out, so its count can be short.", "Energies are from the valence-band top, and states are counted down to −12 eV. A shell may have gaps between its marks, so its centre is a mean and needn't be a level. Weight in a distant band can pull a mark far out, and the centre too.", "The shares of the highest filled and the lowest empty state are means over any states that are degenerate with them. Those within 0.3 eV can differ, since a flatter band nearby can outweigh that state.", "The empty d shell of Ca is projected on for the shares, and not for the counts.", "The d shell of Ca is wide enough to take in part of the neighbours' states, so its weight in the filled states can be too high.", "The remaining notes are on the crystal's structure and ground state.", "The gap in r²SCAN is typically 20 to 30% too narrow, by our tests."], "caution": "Some of these results are doubtful; see the notes after them.", "structure": {"cell": {"a": 9.759, "b": 8.907, "c": 5.26, "beta": 105.99}, "sites": [["Ca", "4e", 0, 0.1993, 0.25], ["Mg", "4e", 0, 0.5913, 0.25], ["Si", "8f", 0.2136, 0.0935, 0.7691], ["O", "8f", 0.1156, 0.4123, 0.1425], ["O", "8f", 0.1382, 0.2505, 0.6799], ["O", "8f", 0.1494, 0.0174, 0.0028]], "relaxed_in": "r²SCAN", "starting_structure": "a measured one from the Crystallography Open Database"}, "values": {"filled_shells": {"Si 3p": {"electrons_per_atom": 0.9, "centre_eV": -4.27, "lower_mark_eV": -6.9, "upper_mark_eV": -1.6}, "O 2p": {"electrons_per_atom": 5.3, "centre_eV": -2.45, "lower_mark_eV": -5.6, "upper_mark_eV": -0.5}}, "shares_within_0.3_eV_of_the_valence_band_top_percent": {"O 2p": 96, "Si 3p": 1, "Ca 3d": 1, "the rest": 2}, "shares_within_0.3_eV_of_the_conduction_band_bottom_percent": {"Ca 3d": 7, "O 2p": 3, "Si 3p": 1, "the rest": 89}, "shares_of_the_highest_filled_state_percent": {"O 2p": 96, "Si 3p": 2, "the rest": 2}, "shares_of_the_lowest_empty_state_percent": {"Ca 3d": 6, "O 2p": 1, "the rest": 93}}, "ground_state": {"method": "r²SCAN", "program": "our DFT code", "energy_above_hull_meV_per_atom": 0, "magnetic_order": "none"}, "notes_on_the_results": {"notes": ["The rest of the states lies in shells that aren't named, such as most elements' outer s, or in no orbital, as between the atoms. At the conduction-band bottom it is so large that the named shells are a poor description. Most metals' empty p shells aren't projected on, so their neighbours' counts and shares take in part of that weight.", "The remaining notes are on the crystal's structure and ground state.", "Learned potentials relaxed some other structures of this formula and put them higher, and DFT didn't calculate them, so one may still be lower."]}, "run_times": {"this_property": ["Our DFT code, r²SCAN single point with density of states, 2 runs (20 atoms, 80 k-points, 891-point k-mesh for the density of states): 16 to 17 s each on 16 vCPUs (AMD EPYC).", "Of these, the runs added for the analysis of the shells used 4.3 vCPU-minutes.", "Of these, the runs added for the analysis of the band edges used 4.5 vCPU-minutes."]}}